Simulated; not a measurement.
{"formula": "ZrAs", "space_group": "Fm-3m", "property": "optical response and colour of a metal", "method": {"name": "r²SCAN", "program": "dft", "known_error": "In our tests on 21 metals, its reflectance near 633 nm missed the measured one by 4 percentage points in the median, but by 19 to 28 in copper, TiN and AuAl₂, and in an earlier test by 38 in VN."}, "notes": ["The spectrum is that of independent particles, without local fields or spin–orbit coupling. The free electrons' damping isn't calculated, but taken as 0.1 eV. The transitions between bands are smeared by 0.1 eV, and their lifetimes, which would smooth peaks and dips, are left out.", "A reflectance is a flat surface's at normal incidence, and the colour is that of its mirror reflection in daylight. They and ε are means over polarisations. The film is free-standing and has that mean ε, and the sunlight is AM1.5G. The sphere is far smaller than the wavelength, and a value for a range is a mean over photon energy. The dip is the lowest clear local minimum from 390 to 750 nm, and its place is only rough.", "The lowest plasmon is taken as the first energy at which ε₁ rises through zero with an ε₂ under 2, or under 5 if that zero is sharp. The strongest peak of energy loss can lie far higher. Over 8 eV ε₁ often grazes zero, so the plasmon can be many eV wide, and another zero could have counted. Its energy hasn't been tested against measurement.", "The remaining notes are on the crystal's structure and ground state.", "A real form can lie above another if it is made at high pressure or temperature. DFT can also misrank two forms, as r²SCAN puts rutile above anatase, and hcp Co above bcc."], "values": {"unscreened_plasma_energy_of_free_electrons_eV": 6.13, "lowest_plasmon_eV": 18.61, "interband_onset_eV": null, "reflectance_percent": {"450 nm": 41, "550 nm": 39, "633 nm": 35, "650 nm": 35}, "permittivity_at_633_nm": {"ε1": 2.8, "ε2": 8.6}, "dip_in_reflectance": {"wavelength_nm": 630, "reflectance_percent": 35}, "interband_ε2": {"0.5 eV": 29, "0.75 eV": 14, "1 eV": 10, "1.25 eV": 8.7, "1.5 eV": 7.8, "2 eV": 8.4, "3 eV": 11, "5 eV": 12}, "colour_CIELAB": {"L*": 68, "a*": -3, "b*": -3, "C*": 4}, "sunlight_absorbed_by_an_opaque_piece_percent": 44, "daylight_through_a_10_nm_film_percent": 38, "absorption_of_a_small_sphere_in_water_um2_per_um3": {"400 to 700 nm": 18, "700 to 1350 nm": 11}, "mean_interband_ε2_from_800_to_2500_nm": 12}, "structure": {"cell": {"a": 5.459}, "sites": [["Zr", "4a", 0, 0, 0], ["As", "4b", 0.5, 0.5, 0.5]], "relaxed_in": "r²SCAN", "starting_structure": "a calculated one from the Materials Project"}, "ground_state": {"method": "r²SCAN", "program": "dft", "energy_above_hull_meV_per_atom": 65, "magnetic_order": "none"}, "notes_on_the_results": {"notes": ["The mean ε₁ first rises through zero at 1.78 eV, but with an ε₂ of 8.0 that is too damped to count as a plasmon. The lowest zero that is sharp, or has little loss, is the plasmon at 18.61 eV.", "Up to 8 eV, the mean ε₂ of the transitions between bands has local peaks of 12 at 2.6 eV, 12 at 5.2 eV and 10 at 6.4 eV. It is already over 1 at 0.3 eV, the lowest energy that is looked at, so no onset is given. A clear window, in which it stays under 1 just above the plasmon, is looked for only where the plasmon lies under 5 eV.", "Between 0.5 and 5 eV, a small sphere of it in water absorbs with its most prominent peak at 1.67 eV, where its cross-section for each volume is 22 μm² per μm³ and ε is −2.3 + 8.0i. By 5 eV that cross-section has risen further, to 39. The sphere's plasmon needs ε₁ near −3.5 and a small ε₂.", "The remaining notes are on the crystal's structure and ground state.", "The crystal lies 65 meV per atom above another structure of this formula, a measured one (COD 9008970) in space group P6_3/mmc."]}, "run_times": {"this_property": ["r²SCAN single point with independent-particle optics (2 atoms, 11×11×11 k-mesh, 18 empty bands): 19 s on 4 vCPUs (AMD EPYC)."]}}